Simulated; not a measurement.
{"formula": "Al", "space_group": "P6_3/mmc", "property": "lattice thermal conductivity", "of": {"temperature_K": 300}, "method": {"name": "the phonons' Boltzmann equation with three-phonon, four-phonon and isotope scattering but none by electrons, and wave-like tunnelling between branches, on forces from r²SCAN", "program": "The DFT code, phono3py 4.13 and FourPhonon 1.3, with our own scripts for the force constants", "known_error": "In our test on six metals, against the lattice's part in published calculations that have the electrons' scattering, three came within 15% and three were about 2 to 4 times too high, and four carbides and nitrides that we checked for their high values were 4 to 9 times too high."}, "notes": ["The conductivity is a mean over directions, for the perfect lattice as it is at 0 K, whether or not that survives to this temperature.", "The force constants were fitted to the forces in 76 randomly displaced supercells.", "In r²SCAN the crystal has no gap, or one of under 0.1 eV. Heat that electrons carry, which is most of a good metal's, is left out, and so is their scattering of phonons. In our test, InAs, InSb and black phosphorus, whose calculated gaps are under 0.1 eV, came within 13% of their measured conductivities. Cu, TiC and θ-TaN came within 15% of the lattice's part in published calculations that have that scattering, but W was 4 times as high. Al was about 2 to 3.5 times as high as published even without it. TiN, HfN, TaC and NbC, which were checked for their high values, were 4 to 9 times as high as published lattice parts.", "The strongest bonds set the cubic forces' share, which says little of a loosely held atom.", "The carriers' medians are weighted by the heat that each mode carries, and that of the free path needn't be the product of the other two. These medians follow whichever modes still carry the heat, so more scattering can raise them.", "Branches are counted from the lowest at each wavevector.", "The phonons' mesh has 10,935 wavevectors, and a listed mode's share of the heat is that of all its equivalent wavevectors together. The modes nearest Γ also stand for the longer waves that the mesh misses, so their shares, and those of the lowest frequencies, depend on the mesh.", "Tunnelling between branches is in the conductivity, and is left out of the shares of the heat and of the medians.", "The grains' walls are taken to scatter every phonon. The values by axis within one grain have the bulk crystal's tunnelling.", "The heat capacity and the diffusivity too are the vibrations' alone.", "The supercells' electrons are smeared by 0.2 eV, which weakens any anomaly that comes from the Fermi surface.", "Wavevectors q are in the reciprocal axes of the conventional cell."], "caution": "The crystal's structure or ground state is in some doubt; see the notes after the results.", "structure": {"cell": {"a": 2.818, "c": 4.658}, "sites": [["Al", "2c", "1/3", "2/3", 0.25]], "relaxed_in": "r²SCAN", "starting_structure": "a calculated one from the Materials Cloud three-dimensional crystals database, as copied in the data set Massive Atomic Diversity"}, "values": {"conductivity_W_per_m_K": 11, "conductivity_by_axis_W_per_m_K": {"a": 12, "b": 12, "c": 9.8}, "isotopically_pure_conductivity_W_per_m_K": 11, "conductivity_in_100_nm_grains_W_per_m_K": 9.7, "conductivity_by_axis_within_one_100_nm_grain_W_per_m_K": {"a": 10, "b": 10, "c": 8.5}, "frequency_below_which_heat_is_carried_in_100_nm_grains_cm-1": {"50%": 184, "90%": 256}, "percent_of_heat_by_the_lowest_three_branches_in_100_nm_grains": 61, "lattice_thermal_diffusivity_mm2_per_s": 4.7, "isochoric_heat_capacity_MJ_per_m3_K": 2.34, "heat_carriers": {"median_free_path_nm": 6.6, "median_speed_km_per_s": 3.3, "median_lifetime_ps": 1.6, "percent_of_heat_capacity_that_carries_half_the_heat": 14}, "frequency_below_which_heat_is_carried_cm-1": {"50%": 178, "90%": 254}, "percent_of_heat_by_frequency_cm-1": {"0 to 50": 9, "50 to 100": 13, "100 to 150": 15, "150 to 200": 26, "200 to 250": 26, "250 to 300": 10, "over 300": 1}, "percent_of_heat_by_branch": {"1": 16, "2": 22, "3": 26, "4": 19, "5": 14, "6": 3}, "modes_that_carry_the_most_heat": [{"branch": 3, "at": "q = (1/27, 0, 0)", "equivalent_wavevectors": 6, "frequency_cm-1": 35, "speed_km_per_s": 6.9, "lifetime_ps": 32, "percent_of_heat": 1.8}, {"branch": 3, "at": "q = (1/27, 0, 1/15)", "equivalent_wavevectors": 12, "frequency_cm-1": 44, "speed_km_per_s": 6.4, "lifetime_ps": 18, "percent_of_heat": 1.5}, {"branch": 3, "at": "q = (0, 0, 1/15)", "equivalent_wavevectors": 2, "frequency_cm-1": 34, "speed_km_per_s": 7.2, "lifetime_ps": 50, "percent_of_heat": 1.1}, {"branch": 2, "at": "q = (1/27, 0, 1/15)", "equivalent_wavevectors": 12, "frequency_cm-1": 27, "speed_km_per_s": 4.0, "lifetime_ps": 23, "percent_of_heat": 0.7}, {"branch": 3, "at": "q = (1/27, 1/27, 1/15)", "equivalent_wavevectors": 12, "frequency_cm-1": 65, "speed_km_per_s": 6.7, "lifetime_ps": 9.5, "percent_of_heat": 0.7}, {"branch": 3, "at": "q = (2/27, 1/27, 1/15)", "equivalent_wavevectors": 24, "frequency_cm-1": 96, "speed_km_per_s": 6.8, "lifetime_ps": 4.4, "percent_of_heat": 0.6}, {"branch": 3, "at": "q = (1/27, 0, 2/15)", "equivalent_wavevectors": 12, "frequency_cm-1": 73, "speed_km_per_s": 7.0, "lifetime_ps": 7.5, "percent_of_heat": 0.6}, {"branch": 3, "at": "q = (2/27, 0, 1/15)", "equivalent_wavevectors": 12, "frequency_cm-1": 74, "speed_km_per_s": 6.8, "lifetime_ps": 7.6, "percent_of_heat": 0.6}], "heat_capacity_weighted_anharmonic_linewidth_percent_of_frequency": 2.5, "cubic_forces_at_classical_thermal_displacements_percent_of_harmonic": 21, "four_phonon_percent_of_heat_carrying_phonons_scattering": 12, "tunnelling_percent_of_conductivity": 1}, "measured": ["Measured on Al (Fm-3m): thermal conductivity 2.3 W/(cm K) (at 273 or 293 K).", "Measured on Al (Fm-3m): thermal conductivity 220 W/(m K) (99.8% purity).", "Measured on Al (Fm-3m): thermal conductivity 240 W/(m K) (solid).", "Measured on Al (fcc, Fm-3m): thermal conductivity 238 W/(m K) (293 K).", "Measured on Al (Fm-3m): thermal conductivity 236 W/(m K) (conductor-grade aluminium wire).", "Measured on Al (fcc, Fm-3m): thermal conductivity 230 W/(m K).", "Measured on Al (Fm-3m): thermal conductivity 237 W/(m K) (300 K).", "Measured on Al (Fm-3m): thermal conductivity 2.36 W/(cm K) (300 K).", "Measured on Al (Fm-3m): thermal conductivity 2.3 W/(cm K), or 230 W/(m K) (at 273 or 293 K)."], "ground_state": {"method": "r²SCAN", "program": "dft", "energy_above_hull_meV_per_atom": 39, "magnetic_order": "none"}, "notes_on_the_results": {"notes": ["The conductivity would be 21% higher without four-phonon scattering, and 18% lower in the relaxation-time approximation.", "Our own correction for the longest sound waves, which phono3py's mesh samples poorly, gives 3% of the conductivity.", "By the fitted force constants, the lowest optical mode at Γ is 161 cm⁻¹, moving the atoms mostly perpendicular to c; and the lowest mode of the waves that double the cell, at A, is 97 cm⁻¹, moving the atoms mostly perpendicular to c.", "A separate calculation of its harmonic spectrum, by frozen waves, found no imaginary mode at its own wavevectors.", "The remaining notes are on the crystal's structure and ground state.", "Another structure of this formula, a measured one (COD 9012002) in space group Fm-3m, lies 38 meV per atom below the crystal."]}, "run_times": {"this_property": ["Drawing of randomly displaced supercells: 1 s on 4 vCPUs (AMD EPYC).", "r²SCAN single point, 80 runs: from 5 s (20 atoms, 120 k-points) to 15 s (28 atoms, 128 k-points) on 16 vCPUs (AMD EPYC), summing to 13 min.", "phono3py and FourPhonon, phonon Boltzmann transport with three-phonon scattering and randomly sampled four-phonon processes, after a fit of force constants to given forces (2 atoms, 10,935 three-phonon q-points): 5.9 min on 16 vCPUs (AMD EPYC).", "Together these used 5.0 vCPU-hours."]}}